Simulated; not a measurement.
{"formula": "Pd5Cu2Ag5", "space_group": "C2/m", "property": "relaxed structure and formation energy", "method": {"name": "r²SCAN", "program": "dft", "known_error": "On alloys and other crystals with few anions or none in our tests, it missed measured formation enthalpies by 0.05 eV per atom and volumes by 1.5% on average. Its competing phases and elements may have used any of our builds. Put on one zero, their energies agreed within 0.13 meV per atom in nine of ten, but about one magnetic run in fifty ended in another state."}, "notes": ["A learned potential took the relaxation's first steps, and DFT finished it. No distortion of lower symmetry was looked for, except any that an order of spins or orbitals brings, so the crystal may be unstable against one.", "The hull is built from a list of measured and predicted phases of these elements, in the same method. Most of those were relaxed by a learned potential and then loosely by DFT, which in a few left the potential's cell as it was.", "In our tests the cohesive energies of 22 transition metals missed by 0.4 eV per atom on average, and a compound carries its elements' errors in proportion.", "The states at the Fermi level are averaged over about 0.1 eV.", "A label such as Pd1 counts that element's sites, in the structure's order.", "The formation energy is relative to fcc Pd (ferromagnetic in r²SCAN, unlike the real metal; the moments lower that metal by about 10 meV per Pd atom), fcc Cu and fcc Ag.", "Our list of phases has no other structure of this formula, so none was compared."], "values": {"formation_energy_eV_per_atom": -0.049, "energy_above_hull_meV_per_atom": 43, "cohesive_energy_eV_per_atom": 3.6, "band_gap_eV": 0.0, "states_at_fermi_level_per_eV_per_atom": 0.32, "unenhanced_sommerfeld_coefficient_mJ_per_K2_per_mol_of_atoms": 0.76, "density_g_per_cm3": 10.82, "volume_Å3_per_atom": 15.33, "magnetic_order": "none", "dimensions_of_bonding": 3, "is_polar": false, "nearest_neighbours_Å": {"Pd–Cu": 2.71, "Pd–Ag": 2.74, "Cu–Ag": 2.77}, "neighbours": {"Pd1": "6 Ag (4 at 2.74 and 2 at 2.77 Å), 2 Pd at 2.78 Å and 4 Cu at 2.81 Å [cuboctahedron]", "Pd2": "2 Cu at 2.71 Å, 3 Pd (1 at 2.74, 1 at 2.78 and 1 at 2.91 Å) and 7 Ag (4 at 2.78, 2 at 2.86 and 1 at 2.88 Å) [cuboctahedron]", "Pd3": "3 Cu (2 at 2.73 and 1 at 2.77 Å), 4 Pd (3 at 2.74 and 1 at 2.91 Å) and 5 Ag (1 at 2.75, 2 at 2.79 and 2 at 2.80 Å) [cuboctahedron]", "Cu": "7 Pd at 2.71 to 2.81 Å and 5 Ag (4 at 2.77 and 1 at 2.85 Å) [cuboctahedron]", "Ag1": "2 Cu at 2.77 Å, 8 Pd (4 at 2.78 and 4 at 2.80 Å) and 2 Ag at 2.81 Å [cuboctahedron]", "Ag2": "6 Pd at 2.75 to 2.86 Å, 2 Cu at 2.77 Å and 4 Ag (2 at 2.79, 1 at 2.81 and 1 at 2.90 Å) [cuboctahedron]", "Ag3": "5 Pd (2 at 2.74, 2 at 2.78 and 1 at 2.88 Å), 2 Cu at 2.77 and 2.85 Å and 5 Ag (2 at 2.79, 2 at 2.85 and 1 at 2.90 Å) [cuboctahedron]"}, "shortest_distances_of_other_pairs_Å": {"Cu–Cu": 3.89}, "lowest_mixture_of_other_formulas": [{"formula": "Pd4Ag5", "space_group": "C2/m", "share_of_atoms": 0.429, "formation_energy_eV_per_atom": -0.076, "structure_is_from": "Alexandria"}, {"formula": "PdCu", "space_group": "Pm-3m", "share_of_atoms": 0.333, "formation_energy_eV_per_atom": -0.124, "structure_is_from": "the Materials Project"}, {"formula": "PdAg3", "space_group": "P4/mmm", "share_of_atoms": 0.238, "formation_energy_eV_per_atom": -0.075, "structure_is_by_analogy": true}], "energy_above_that_mixture_meV_per_atom": 43}, "structure": {"cell": {"a": 11.91, "b": 3.887, "c": 8.93, "beta": 117.14}, "sites": [["Pd", "2a", 0, 0, 0], ["Pd", "4i", 0.0772, 0, 0.7491], ["Pd", "4i", 0.1681, 0, 0.497], ["Cu", "4i", 0.4172, 0, 0.7444], ["Ag", "2d", 0, 0.5, 0.5], ["Ag", "4i", 0.2471, 0, 0.2517], ["Ag", "4i", 0.3375, 0, 0.0008]], "relaxed_in": "r²SCAN", "before_relaxation": {"source": "a calculated one from the Alexandria database", "space_group": "C2/m", "cell": {"a": 12.057, "b": 3.921, "c": 9.076, "beta": 116.91}, "sites": [["Pd", "2a", 0, 0, 0], ["Pd", "4i", 0.0769, 0, 0.7488], ["Pd", "4i", 0.1679, 0, 0.497], ["Cu", "4i", 0.417, 0, 0.7448], ["Ag", "2d", 0, 0.5, 0.5], ["Ag", "4i", 0.2472, 0, 0.2519], ["Ag", "4i", 0.3374, 0, 0.0012]]}}, "notes_on_the_results": {"notes": ["No lower state came from starting with parallel spins."]}, "run_times": {"relaxation_and_ground_state": ["The learned potential PET-MAD, first guess at the structure, which DFT may not use (12 atoms): 9 s on 4 vCPUs (Intel Xeon).", "r²SCAN single point, 2 runs (12 atoms): 20 s (200 k-points, light settings) and 24 s (54 k-points, spin-polarised) on 4 vCPUs (Intel Xeon).", "r²SCAN single point, 3 runs (12 atoms): from 9 s (200 k-points, spin-polarised, light settings) to 21 s (525 k-points) on 16 vCPUs (Intel Xeon), summing to 45 s.", "r²SCAN relaxation (12 atoms, 240 k-points, 4 steps): 12 s on 16 vCPUs (Intel Xeon).", "r²SCAN single point with band energies (12 atoms, 240 k-points, bands at 314 k-points): 32 s on 16 vCPUs (Intel Xeon).", "Together these used 27 vCPU-minutes."]}}